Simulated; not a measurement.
{"formula": "Fe3Ga2", "space_group": "C2/m", "property": "magnetic ground state among collinear orders", "method": {"name": "r²SCAN", "program": "dft", "known_error": "On metals of V to Ni other than oxides and halides in our tests, it told rightly whether a magnet has a net moment or is an antiferromagnet in 82 of 96, made strong magnets' net moments 14% too large on average, and gave moments to 13 of 22 that have no magnetic order. Its competing phases and elements may have used any of our builds. Put on one zero, their energies agreed within 0.13 meV per atom in nine of ten, but about one magnetic run in fifty ended in another state."}, "notes": ["The moments are spins alone, and a site's is that within a sphere whose radius is about 0.4 of its atom's shortest bond.", "A label such as Fe1 counts that element's sites, in the structure's order.", "Moments that are too large can reverse the polarisation's sign, as they do in iron.", "r²SCAN puts the magnetic metals Cr, Fe and Co too low in energy beside many of their compounds, so one that has been made can seem unstable, most of all where that element is among its competing phases.", "In our tests r²SCAN made most magnetic metals' net moments too large, a few by over half. A weak moment can be several times too large, and even a large one may not be real."], "caution": "Some of these results are doubtful; see the notes after them.", "values": {"magnetic_order": "ferromagnetic", "kind_of_order_is_decided_in_this_method": true, "net_moment_μB_per_formula_unit": 7.48, "magnetisation_T": 1.38, "site_moments_μB": {"Fe1": 2.56, "Fe2": 2.67, "Ga": -0.08}, "spin_polarisation_at_fermi_level_percent": -45, "list_of_orders": [{"order": "parallel spins", "energy_meV_per_magnetic_atom": 0}, {"order": "spins opposed in half of the Fe2–Fe2 pairs at 2.46 Å, none of the Fe1–Fe2 pairs at 2.46 Å, none of the Fe2–Fe2 pairs at 2.49 Å and all at 4.33 Å", "energy_meV_per_magnetic_atom": 81}, {"order": "spins opposed in none of the Fe2–Fe2 pairs at 2.46 Å, none of the Fe1–Fe2 pairs at 2.46 Å, all of the Fe2–Fe2 pairs at 2.49 Å and none at 4.33 Å", "energy_meV_per_magnetic_atom": 87}, {"order": "spins opposed in all of the Fe2–Fe2 pairs at 2.46 Å, none of the Fe1–Fe2 pairs at 2.46 Å, none of the Fe2–Fe2 pairs at 2.49 Å and none at 4.33 Å", "energy_meV_per_magnetic_atom": 185}]}, "structure": {"cell": {"a": 7.305, "b": 4.042, "c": 5.012, "beta": 121.11}, "sites": [["Fe", "2a", 0, 0, 0], ["Fe", "4i", 0.1906, 0, 0.5734], ["Ga", "4i", 0.4008, 0, 0.1982]], "relaxed_in": "r²SCAN", "starting_structure": "a calculated one from the Alexandria database"}, "ground_state": {"method": "r²SCAN", "program": "dft", "energy_above_hull_meV_per_atom": 46}, "notes_on_the_results": {"notes": ["By their coarse meshes of k-points, the list's energies can be several meV off.", "The polarisation is averaged over about 0.1 eV, and is negative since it favours the minority spin.", "The crystal's relaxation began in space group R-3m with 5 atoms in the primitive cell, and didn't keep that symmetry.", "This is the lowest state found from 15 collinear starts. The list's distances and energies, per Fe, are from rougher runs with fewer k-points, on the structure relaxed from parallel spins. With the two compared states relaxed and with the full k-points, the best other state lies 70 meV per Fe higher. The list leaves out further states, from +93 up.", "The search for the ground state has two passes, and its times and messages cover both. That descent is used where it ends clearly lower. The competing phases had no such descent, so a magnetic one may have a lower state too, which would raise the crystal against it. Other runs, those with parallel spins too, may have ended in higher fillings of the orbitals with no warning, so the differences between the magnetic orders can be off either way.", "The filling of the orbitals can lower the symmetry, and so split sites and k-points that would be equivalent. The space group, polarity and names of k-points here are those of the structure with any slight distortion averaged out."]}}